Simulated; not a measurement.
{"material": "amorphous As₃₄Ga₂₄Se₄₂", "nominal_atomic_percent": {"As": 34.0, "Ga": 24.0, "Se": 42.0}, "how_its_cells_were_made": "A learned potential (a NEP) cooled 6 melts of about 100 atoms (starting temperature 1200 K) at 0.7 K/ps, under 0.3 GPa, and another, PET-MAD, annealed them. VASP, in r²SCAN+rVV10 without spin, then relaxed each glass's atoms and volume at 0 K. The melts were cooled under a load, which was chosen to bring six trial glasses near their measured densities. So fast a quench leaves more disorder than a real glass has, and the composition may really crystallise or unmix.", "cell": "Number 6 of 6. One cell's values scatter about the glass's.", "atoms_in_the_cell": {"As": 34, "Ga": 24, "Se": 42}, "structure": {"method": "A learned potential's quench, last relaxed in r²SCAN+rVV10 by our DFT code.", "cubic_cell_side_angstrom": 13.88, "positions_angstrom": {"As": [[4.27, 8.71, 3.26], [8.46, 3.62, 13.59], [3.53, 9.2, 9.89], [5.68, 11.5, 1.9], [10.6, 7.48, 4.02], [10.97, 1.51, 6.92], [11.21, 3.52, 4.41], [8.96, 9.5, 0.56], [5.12, 11.44, 7.47], [9.52, 10.5, 5.69], [6.43, 9.36, 0.9], [9.94, 13.64, 5.48], [6.37, 9.16, 4.54], [11.87, 3.98, 2.14], [5.72, 10.61, 12.77], [8.91, 1.64, 1.06], [11.37, 1.83, 1.14], [4.49, 12.45, 5.26], [11.48, 5.53, 7.08], [0.53, 3.0, 6.44], [7.21, 9.53, 11.08], [6.63, 11.62, 4.26], [13.09, 4.81, 5.38], [9.08, 10.64, 12.2], [9.81, 8.74, 7.39], [9.81, 5.44, 5.16], [12.12, 8.74, 0.83], [11.77, 7.8, 6.27], [6.86, 12.65, 13.83], [2.63, 12.39, 10.54], [2.82, 11.12, 8.46], [8.48, 12.29, 7.07], [3.09, 8.14, 5.4], [2.98, 10.39, 11.99]], "Ga": [[11.35, 12.41, 1.39], [10.1, 3.28, 11.81], [0.15, 8.72, 7.02], [11.1, 0.37, 9.07], [0.1, 8.42, 13.08], [4.02, 3.88, 10.16], [4.47, 6.28, 3.05], [1.03, 1.46, 9.33], [2.96, 5.83, 13.37], [1.7, 7.57, 9.89], [9.94, 5.0, 1.02], [4.34, 1.32, 7.5], [6.13, 4.69, 7.16], [3.07, 0.17, 0.77], [2.95, 3.66, 1.87], [12.72, 0.81, 12.31], [7.45, 2.2, 9.37], [7.36, 5.66, 10.23], [0.91, 6.13, 1.84], [11.18, 10.08, 8.87], [9.93, 7.04, 11.76], [7.81, 4.63, 3.59], [0.67, 11.87, 0.31], [4.26, 0.22, 11.04]], "Se": [[13.8, 3.46, 8.71], [9.25, 11.41, 1.97], [13.75, 6.94, 11.25], [2.25, 5.27, 3.67], [13.25, 13.69, 10.11], [11.34, 6.37, 13.52], [7.46, 7.31, 12.13], [4.84, 5.02, 0.93], [13.12, 10.86, 1.97], [12.46, 3.15, 11.97], [1.26, 6.73, 7.7], [2.24, 0.26, 7.65], [8.16, 2.32, 3.26], [3.64, 6.09, 11.1], [13.48, 10.39, 8.6], [5.18, 0.57, 13.29], [0.67, 0.39, 0.02], [1.19, 4.29, 0.23], [8.4, 6.47, 2.24], [11.1, 13.05, 12.97], [11.56, 11.81, 5.53], [6.3, 3.61, 11.02], [2.66, 2.14, 11.16], [9.79, 12.1, 9.14], [6.42, 6.7, 8.37], [12.91, 7.47, 2.77], [5.57, 0.71, 5.55], [7.92, 3.13, 7.25], [0.39, 10.62, 12.14], [11.82, 0.31, 2.9], [3.31, 1.53, 2.7], [1.38, 9.68, 5.15], [5.11, 9.15, 6.68], [9.29, 1.29, 10.62], [2.85, 11.75, 1.26], [3.93, 3.74, 7.75], [2.13, 7.88, 0.57], [10.88, 9.25, 11.3], [13.14, 0.98, 6.06], [5.86, 0.34, 9.22], [5.68, 4.81, 4.68], [9.77, 5.21, 10.16]]}}, "density": {"method": "The volume that VASP's r²SCAN+rVV10 gave after the learned potential's quench.", "known_error": "It was about 4% under the measured density in 32 chalcogenide glasses and films.", "g_per_cm3": 4.68}, "thermal_conductivity": {"method": "Calculated by the harmonic theory of Allen and Feldman, in r²SCAN+rVV10 without spin, by our plane-wave PAW DFT code. That relaxed the cell's atoms again at its volume, to 0.003 eV/Å, and found its force constants by perturbation theory, at 420 eV and Γ. They were interpolated to 4×4×4 wavevectors. The long-ranged forces of the Born charges are left out in this cell, where the filled and empty levels at that k-point, which may be a defect's, lie within 0.5 eV, and the levels there are smeared by 0.05 eV. A mode's diffusivity sums its couplings to the others by the heat flux, and we gave that sum's delta function a Gaussian's standard deviation of 0.49 meV, which is four spacings of the lower half of the modes. The modes have Bose–Einstein statistics, and the structure is frozen at every temperature. Anharmonicity, the long free paths of sound waves, any electrons' heat and a film's interfaces are left out.", "known_error": "It usually reads low, and it failed its check on changes. For about 35 chalcogenide glasses and films at room temperature, it gave a median of about 0.75 of the measured value, and 0.6 to 1.15 for eight in ten. Most bulk selenides read about 0.7, as did Ge₂Sb₂Te₅, the best-measured film, while one laboratory's films and two Te-rich glasses mostly read high. It followed the changes among bulk Ge–Ga–Se glasses, but among like tellurides it did worse than assuming none. Other temperatures are unchecked, and many such glasses soften or crystallise below 600 K.", "at_300_k_w_per_m_k": 0.182, "along_x_y_and_z_at_300_k_w_per_m_k": [0.167, 0.195, 0.185], "by_temperature_w_per_m_k": {"100 K": 0.159, "150 K": 0.172, "200 K": 0.178, "250 K": 0.18, "300 K": 0.182, "400 K": 0.184, "500 K": 0.185, "600 K": 0.185}}, "run_times": ["r²SCAN+rVV10 relaxation, perturbation theory and Allen–Feldman sums in our DFT code (100 atoms): 3,098 s on 16 vCPUs (AMD EPYC)."]}